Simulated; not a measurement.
{"formula": "YGaO3", "space_group": "P6_3cm", "property": "dielectric response", "method": {"name": "r²SCAN perturbation theory, at 0 K", "program": "dft", "known_error": "In our tests against measurements, in r²SCAN, electronic permittivities of main-group and closed-shell compounds were typically 4% too high (65 crystals), and static ones under 20 were 4% off (85, mostly measured at room temperature)."}, "notes": ["The indices and the reflectance, at normal incidence, hold well below the gap and above the vibrations, and the polarisability is by Clausius and Mossotti's relation. A single permittivity is a mean over directions, and the single index and the reflectance follow from the mean electronic permittivity. The principal indices are listed lowest first, and the birefringence is their spread.", "Tensors have x along a and y in the plane of a and b, and a Born tensor is that of the atom at its site's listed position, with a row for each direction of the field. An element's sites are numbered in the structure's order.", "The listed frequencies are harmonic, at Γ and transverse, with each degenerate set given once. Stability away from Γ wasn't calculated.", "The static permittivity is for a cell that keeps its shape, so it leaves out any part from a piezoelectric strain.", "The remaining notes are on the crystal's structure and ground state.", "A real form can lie above another if it is made at high pressure or temperature. DFT can also misrank two forms, as r²SCAN puts rutile above anatase, and hcp Co above bcc.", "The gap in r²SCAN is typically 20 to 30% too narrow, by our tests."], "caution": "The crystal's structure or ground state is in some doubt; see the notes after the results.", "values": {"static_permittivity": 12.4, "electronic_permittivity": 3.9, "ionic_permittivity": 8.45, "refractive_index": 1.98, "principal_refractive_indices": [1.975, 1.975, 1.979], "birefringence": 0.004, "reflectance_below_the_gap": 0.108, "electronic_polarisability_Å3_per_formula_unit": 7.22, "static_permittivity_tensor": [[12.7, 0, 0], [0, 12.7, 0], [0, 0, 11.6]], "electronic_permittivity_tensor": [[3.9, 0, 0], [0, 3.9, 0], [0, 0, 3.92]], "born_charges_e": [{"site": "Y1", "mean": 3.69, "tensor": [[3.78, 0, 0], [0, 3.78, 0], [0, 0, 3.5]]}, {"site": "Y2", "mean": 3.72, "tensor": [[3.86, 0.1, 0], [-0.1, 3.86, 0], [0, 0, 3.45]]}, {"site": "Ga", "mean": 3.08, "tensor": [[2.9, 0, -0.15], [0, 2.91, 0], [-0.09, 0, 3.45]]}, {"site": "O1", "mean": -2.18, "tensor": [[-2.26, 0, 0], [0, -2.26, 0], [0, 0, -2.02]]}, {"site": "O2", "mean": -2.17, "tensor": [[-2.27, 0, 0], [0, -2.27, 0], [0, 0, -1.96]]}, {"site": "O3", "mean": -2.32, "tensor": [[-2.23, 0, -0.16], [0, -2.31, 0], [-0.12, 0, -2.42]]}, {"site": "O4", "mean": -2.3, "tensor": [[-2.21, 0, -0.16], [0, -2.18, 0], [-0.1, 0, -2.52]]}], "infrared_active_frequencies_cm-1": [144, 155, 175, 206, 228, 230, 257, 287, 302, 315, 334, 357, 402, 410, 413, 441, 462, 506, 509, 599, 601, 621, 663], "permittivity_that_each_adds": [0.05, 0.21, 0.0, 0.01, 0.01, 0.36, 0.59, 0.11, 0.27, 0.01, 5.51, 0.03, 0.08, 0.68, 0.06, 0.01, 0.08, 0.04, 0.0, 0.34, 0.01, 0.0, 0.0], "other_optical_frequencies_cm-1": [102, 105, 113, 115, 125, 174, 200, 204, 204, 231, 244, 252, 256, 262, 286, 304, 319, 332, 349, 351, 372, 395, 396, 408, 442, 459, 485, 509, 520, 532, 540, 602, 620, 678, 721], "highest_polar_longitudinal_frequency_cm-1": 729}, "structure": {"cell": {"a": 6.052, "c": 11.623}, "sites": [["Y", "2a", 0, 0, 0], ["Y", "4b", "1/3", "2/3", 0.0408], ["Ga", "6c", 0.3343, 0, 0.2743], ["O", "2a", 0, 0, 0.2957], ["O", "4b", "1/3", "2/3", 0.2566], ["O", "6c", 0.3071, 0, 0.1124], ["O", "6c", 0.3591, 0, 0.4353]], "relaxed_in": "r²SCAN", "starting_structure": "a calculated one from the Materials Project"}, "ground_state": {"method": "r²SCAN", "program": "dft", "energy_above_hull_meV_per_atom": 38, "magnetic_order": "none"}, "notes_on_the_results": {"notes": ["Of the 8.45 that the ions add to the mean permittivity, 5.51 comes from the vibration at 334 cm⁻¹ (kinetic energy 77% O and 15% Y) and 0.68 from that at 410 cm⁻¹ (53% O and 43% Ga). The lowest vibration that adds 0.1 or more is at 155 cm⁻¹ (92% Y), and adds 0.21. The polar vibrations' mean frequency, weighted by what each adds and taken over inverse squares, is 314 cm⁻¹.", "The lowest optical vibration's kinetic energy is 75% Y, 15% O and 10% Ga, and the highest one's 83% O and 17% Ga.", "The remaining notes are on the crystal's structure and ground state.", "Another structure of this formula, one built by analogy in space group Pnma, lies 7 meV per atom below the crystal."]}, "run_times": {"this_property": ["r²SCAN DFPT Γ-point phonons, permittivity and Born charges with their ground state (30 atoms, 32 k-points, 144-point k-mesh for the field's response in a reduced basis): 9.2 min on 16 vCPUs (AMD EPYC)."]}}